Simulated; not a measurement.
{"formula": "SrYAgTe3", "space_group": "Cmcm", "property": "lattice thermal conductivity", "of": {"temperature_K": 300}, "method": {"name": "harmonic phonons by finite displacements in r²SCAN+rVV10", "program": "Our DFT code for the forces and phonopy 4.13 for the interpolation, with our own scripts for the force constants and sums", "known_error": "In our tests of r²SCAN, 11 of 136 crystals with a measured structure had an imaginary mode, and in 7 crystals whose lowest mode was at 20i to 73i cm⁻¹, VASP's lay within 9 cm⁻¹ of it."}, "notes": ["Wavevectors q are in the reciprocal axes of the conventional cell. After ≡ comes the shortest equivalent one.", "The values leave out spin–orbit coupling.", "The remaining notes are on the crystal's structure and ground state.", "r²SCAN+rVV10 puts Cu's and Ag's filled d levels too high, so such a compound's gap is typically 0.6 to 1.1 eV too narrow, and can close.", "With spin–orbit coupling a gap in r²SCAN+rVV10 is usually too narrow, so it needn't be nearer the real one than the gap without."], "caution": "The crystal's structure or ground state is in some doubt; see the notes after the results.", "values": {"conductivity_W_per_m_K": null}, "structure": {"cell": {"a": 4.409, "b": 14.651, "c": 11.358}, "sites": [["Ag", "4c", 0, 0.4717, 0.25], ["Sr", "4c", 0, 0.7599, 0.25], ["Y", "4a", 0, 0, 0], ["Te", "4c", 0, 0.0892, 0.25], ["Te", "8f", 0, 0.3571, 0.0556]], "relaxed_in": "r²SCAN+rVV10", "starting_structure": "a calculated one, made by putting other elements into a structure from the Materials Project or the Crystallography Open Database and relaxing it with the learned potential PET-OMat"}, "ground_state": {"method": "r²SCAN+rVV10", "program": "our DFT code", "energy_above_hull_meV_per_atom": 11, "magnetic_order": "none"}, "notes_on_the_results": {"notes": ["No conductivity was calculated, since the Boltzmann equation needs every phonon to be real.", "There are imaginary modes at 1 of the 6 wavevectors that were calculated. The lowest calculated mode is 9i cm⁻¹ at the zone-boundary point q = (1, 0, 0) ≡ (0, 1, 0). It has 56% of its kinetic energy on Te, 20% on Sr and 18% on Y, and moves the atoms mostly along c. So the crystal would probably distort at 0 K, unless zero-point motion prevents it. Heat can make such a structure stable, which harmonic phonons can't show.", "The remaining notes are on the crystal's structure and ground state.", "The crystal lies 11 meV per atom above another structure of this formula, one from OQMD in space group Pnma."]}, "run_times": {"this_property": ["Our DFT code, r²SCAN+rVV10 single point (12 atoms, 96 k-points): 31 s on 4 vCPUs (AMD EPYC).", "Our DFT code, r²SCAN+rVV10 single point, 56 runs: from 12 s (12 atoms, 96 k-points) to 56 s (24 atoms, 48 k-points) on 16 vCPUs (AMD EPYC), summing to 34 min.", "Our DFT code, r²SCAN DFPT permittivity and Born charges with their ground state (12 atoms, 80 k-points, 605-point k-mesh for the density and further k-points of its own for the field's response): 2.4 min on 16 vCPUs (AMD EPYC).", "phonopy, phonon spectrum and thermal properties from given force constants (12 atoms): 2 s on 4 vCPUs (AMD EPYC).", "phonopy, phonon density of states from given force constants (12 atoms): 3 s on 4 vCPUs (AMD EPYC).", "Together these used 9.9 vCPU-hours."]}}